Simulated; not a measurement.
{"formula": "BaSrY4O8", "space_group": "Pmc2_1", "property": "relaxed structure and formation energy", "method": {"name": "r²SCAN", "program": "dft", "known_error": "On oxides and halides in our tests, it missed measured formation enthalpies by 0.07 eV per atom and volumes by 1% on average. Its competing phases and elements may have used any of our builds. Put on one zero, their energies agreed within 0.13 meV per atom in nine of ten, but about one magnetic run in fifty ended in another state."}, "notes": ["A learned potential took the relaxation's first steps, and DFT finished it. No distortion of lower symmetry was looked for, except any that an order of spins or orbitals brings, so the crystal may be unstable against one.", "The hull is built from a list of measured and predicted phases of these elements, in the same method. Most of those were relaxed by a learned potential and then loosely by DFT, which in a few left the potential's cell as it was.", "In our tests the cohesive energies of 22 transition metals missed by 0.4 eV per atom on average, and a compound carries its elements' errors in proportion.", "A label such as Y1 counts that element's sites, in the structure's order.", "The formation energy is relative to bcc Ba, fcc Sr (ferromagnetic in r²SCAN, unlike the real metal; the moments lower that metal by about 8 meV per Sr atom), hcp Y (ferromagnetic in r²SCAN, unlike the real metal; the moments lower that metal by about 40 meV per Y atom) and O₂ molecules.", "Our list of phases has no other structure of this formula, so none was compared.", "The relaxed crystal is itself among the listed phases, one from the Materials Project.", "The gap in r²SCAN is typically 20 to 30% too narrow, by our tests."], "values": {"formation_energy_eV_per_atom": -3.602, "energy_above_hull_meV_per_atom": 4, "cohesive_energy_eV_per_atom": 6.68, "band_gap_eV": 4.0, "gap_is_direct": true, "least_direct_gap_eV": 4.0, "density_g_per_cm3": 5.56, "volume_Å3_per_atom": 15.12, "magnetic_order": "none", "dimensions_of_bonding": 3, "is_polar": true, "nearest_neighbours_Å": {"Y–O": 2.21, "Sr–O": 2.61, "Ba–O": 2.71}, "neighbours": {"Ba": "8 O at 2.71 to 2.89 Å", "Sr": "8 O at 2.61 to 2.93 Å", "Y1, Y2, Y3 and Y4": "6 O at 2.21 to 2.36 Å [YO₆ octahedron, angles 79 to 108°]", "O1, O5 and O6": "3 Y at 2.25 to 2.34 Å and 2 Ba at 2.72 to 2.89 Å", "O2": "3 Y (1 at 2.32 and 2 at 2.36 Å) and 2 Sr at 2.61 Å", "O3 and O4": "3 Y at 2.26 to 2.35 Å and 2 Sr at 2.63 to 2.77 Å", "O7": "3 Y (1 at 2.29 and 2 at 2.35 Å) and 2 Ba at 2.71 Å", "O8": "3 Y (2 at 2.21 and 1 at 2.22 Å) and 2 Sr at 2.81 and 2.93 Å"}, "shortest_distances_of_other_pairs_Å": {"Sr–Y": 3.34, "Ba–Y": 3.41, "Ba–Ba": 3.43, "Sr–Sr": 3.43, "Y–Y": 3.43}, "lowest_mixture_of_other_formulas": [{"formula": "BaY2O4", "space_group": "Pnma", "share_of_atoms": 0.5, "formation_energy_eV_per_atom": -3.585, "structure_is_from": "the Materials Project"}, {"formula": "SrY2O4", "space_group": "Pnma", "share_of_atoms": 0.5, "formation_energy_eV_per_atom": -3.626, "structure_is_from": "the Materials Project"}], "energy_above_that_mixture_meV_per_atom": 4}, "structure": {"cell": {"a": 3.432, "b": 12.039, "c": 10.248}, "sites": [["Ba", "2a", 0, 0.1, 0], ["Sr", "2b", 0.5, 0.3987, 0.4934], ["Y", "2a", 0, 0.1428, 0.6709], ["Y", "2a", 0, 0.3628, 0.17], ["Y", "2b", 0.5, 0.1438, 0.3256], ["Y", "2b", 0.5, 0.3658, 0.8209], ["O", "2a", 0, 0.0337, 0.2654], ["O", "2a", 0, 0.2732, 0.3703], ["O", "2a", 0, 0.3304, 0.67], ["O", "2a", 0, 0.4233, 0.9573], ["O", "2b", 0.5, 0.0893, 0.5372], ["O", "2b", 0.5, 0.1793, 0.8165], ["O", "2b", 0.5, 0.2345, 0.129], ["O", "2b", 0.5, 0.4663, 0.2315]], "relaxed_in": "r²SCAN", "before_relaxation": {"source": "a calculated one from the Materials Project", "space_group": "Pmc2_1", "cell": {"a": 3.466, "b": 12.143, "c": 10.341}, "sites": [["Ba", "2a", 0, 0.1008, 0], ["Sr", "2b", 0.5, 0.3983, 0.493], ["Y", "2a", 0, 0.1423, 0.6708], ["Y", "2a", 0, 0.363, 0.1698], ["Y", "2b", 0.5, 0.1434, 0.3261], ["Y", "2b", 0.5, 0.3652, 0.8197], ["O", "2a", 0, 0.0341, 0.2658], ["O", "2a", 0, 0.274, 0.3706], ["O", "2a", 0, 0.3294, 0.6683], ["O", "2a", 0, 0.4208, 0.9566], ["O", "2b", 0.5, 0.0878, 0.537], ["O", "2b", 0.5, 0.1787, 0.816], ["O", "2b", 0.5, 0.2344, 0.1303], ["O", "2b", 0.5, 0.4669, 0.2302]]}}, "notes_on_the_results": {"notes": ["Through its 8 O, Ba shares faces with 2 Ba and 2 Y, edges with 5 Y, and corners with 2 Ba and 8 Y. Through its 8 O, Sr shares faces with 2 Sr and 2 Y, edges with 5 Y, and corners with 2 Sr and 8 Y. Through its 6 O, each Y shares faces with 0 to 2 Ba and 0 to 2 Sr, edges with 0 to 4 Ba, 0 to 4 Sr and 4 Y, and corners with 0 to 4 Ba, 0 to 4 Sr and 4 Y (Y–O–Y 119 to 130°).", "No moments survive from a start with parallel spins.", "The band gap is direct, at Γ."]}, "run_times": {"relaxation_and_ground_state": ["The learned potential PET-MAD, first guess at the structure, which DFT may not use (28 atoms): 19 s on 4 vCPUs (AMD EPYC).", "r²SCAN single point (28 atoms, 24 k-points, spin-polarised): 45 s on 4 vCPUs (AMD EPYC).", "r²SCAN single point (28 atoms, 108 k-points): 19 s on 16 vCPUs (AMD EPYC).", "r²SCAN relaxation (28 atoms, 24 k-points, 5 steps): 20 s on 16 vCPUs (AMD EPYC).", "r²SCAN single point with band energies (28 atoms, 24 k-points, bands at 66 k-points): 28 s on 16 vCPUs (AMD EPYC).", "r²SCAN single point with band energies (28 atoms, 24 k-points, bands at 4 k-points): 32 s on 4 vCPUs (AMD EPYC).", "Together these used 24 vCPU-minutes."]}}